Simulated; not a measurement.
{"formula": "ZnCN2", "space_group": "R-3m", "property": "spin–orbit splittings at the band edges", "method": {"name": "r²SCAN with spin–orbit coupling", "program": "dft", "known_error": "In our tests on 11 semiconductors with no atom heavier than tellurium, r²SCAN's split-off energies were typically 5% under the measured ones (in Carrier and Wei, arXiv:cond-mat/0403409), while its gaps are usually too narrow, and its spin splittings have had only one test against measurement (Sakano et al., arXiv:1205.3005)."}, "notes": ["The bands, and so the gap, were made self-consistent with spin–orbit coupling, with no atom moved.", "The crystal has an inversion, which with time reversal keeps every level twofold, so no band's spins are split.", "Coordinates of k are in the reciprocal axes of the conventional cell.", "The remaining notes are on the crystal's structure and ground state.", "The gap in r²SCAN is typically 20 to 30% too narrow, by our tests."], "structure": {"cell": {"a": 3.238, "c": 14.001}, "sites": [["Zn", "3a", 0, 0, 0], ["C", "3b", 0, 0, 0.5], ["N", "6c", 0, 0, 0.4125]], "relaxed_in": "r²SCAN", "starting_structure": "a calculated one from the Open Quantum Materials Database"}, "values": {"r²SCAN_gap_without_the_coupling_eV": 2.53, "r²SCAN_gap_with_the_coupling_eV": 2.53, "valence_top_at": "near k = (0, 0.19, 0.68)", "conduction_bottom_at": "zone-boundary point k = (0.5, 0, 0.5)", "valence_spin_splitting_meV": 0, "valence_spin_splitting_coefficient_α_eV_Å": 0, "conduction_spin_splitting_meV": 0, "conduction_spin_splitting_coefficient_α_eV_Å": 0}, "measured": ["Measured on ZnCN2 (I-42d): band gap 4.32 eV (indirect gap)."], "ground_state": {"method": "r²SCAN", "program": "dft", "energy_above_hull_meV_per_atom": 52, "magnetic_order": "none"}, "notes_on_the_results": {"notes": ["Without the coupling, neither edge is a threefold level that lies clear of the other bands, so no split-off energy is given.", "The remaining notes are on the crystal's structure and ground state.", "The crystal lies 52 meV per atom above another structure of this formula, a measured one (COD 2011885) in space group I-42d."]}, "run_times": {"this_property": ["r²SCAN+SOC single point with band energies (4 atoms, 196 k-points, with a search for the band edges over many further k-points): 9 s on 4 vCPUs (AMD EPYC)."]}}